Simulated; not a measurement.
{"formula": "ZnS", "space_group": "P6_3mc", "property": "electric field gradients and quadrupole couplings", "method": {"name": "r²SCAN", "program": "dft", "known_error": "In our tests on 74 crystals, 83 quadrupole couplings of various elements lay typically 10% from the measured ones, and within 25% four times in five, though small ones can be far off."}, "notes": ["The gradients are for atoms at rest. Vzz is the tensor's principal value of largest size. A coupling is the size of eQVzz/h, for the isotope's tabulated quadrupole moment Q (Stone, IAEA, INDC(NDS)-0833, 2021). A site's number counts its element's sites in the structure's order.", "The remaining notes are on the crystal's structure and ground state.", "The gap in r²SCAN is typically 20 to 30% too narrow, by our tests."], "structure": {"cell": {"a": 3.81, "c": 43.577}, "sites": [["Zn", "2a", 0, 0, 0], ["Zn", "2a", 0, 0, 0.2142], ["Zn", "2b", "1/3", "2/3", 0.0714], ["Zn", "2b", "1/3", "2/3", 0.2856], ["Zn", "2b", "1/3", "2/3", 0.4286], ["Zn", "2b", "1/3", "2/3", 0.6428], ["Zn", "2b", "1/3", "2/3", 0.8571], ["S", "2a", 0, 0, 0.0535], ["S", "2a", 0, 0, 0.2677], ["S", "2b", "1/3", "2/3", 0.1249], ["S", "2b", "1/3", "2/3", 0.3391], ["S", "2b", "1/3", "2/3", 0.4821], ["S", "2b", "1/3", "2/3", 0.6963], ["S", "2b", "1/3", "2/3", 0.9107]], "relaxed_in": "r²SCAN", "starting_structure": "a calculated one from the Materials Project"}, "values": {"sites": {"Zn1": {"Vzz_1e21_V_per_m2": 0.0}, "Zn2": {"Vzz_1e21_V_per_m2": 0.0}, "Zn3": {"Vzz_1e21_V_per_m2": 0.0}, "Zn4": {"Vzz_1e21_V_per_m2": 0.02, "asymmetry": 0.0, "Vzz_axis": "along c (towards a neighbouring S)", "isotope": "67Zn", "quadrupole_coupling_size_MHz": 0.06, "highest_NQR_line_MHz": 0.018}, "Zn5": {"Vzz_1e21_V_per_m2": 0.035, "asymmetry": 0.0, "Vzz_axis": "along c (towards a neighbouring S)", "isotope": "67Zn", "quadrupole_coupling_size_MHz": 0.104, "highest_NQR_line_MHz": 0.031}, "Zn6": {"Vzz_1e21_V_per_m2": 0.0}, "Zn7": {"Vzz_1e21_V_per_m2": -0.083, "asymmetry": 0.0, "Vzz_axis": "along c (towards a neighbouring S)", "isotope": "67Zn", "quadrupole_coupling_size_MHz": 0.244, "highest_NQR_line_MHz": 0.073}, "S1": {"Vzz_1e21_V_per_m2": 0.0}, "S2": {"Vzz_1e21_V_per_m2": 0.0}, "S3": {"Vzz_1e21_V_per_m2": 0.0}, "S4": {"Vzz_1e21_V_per_m2": 0.075, "asymmetry": 0.0, "isotope": "33S", "quadrupole_coupling_size_MHz": 0.126, "highest_NQR_line_MHz": 0.063}, "S5": {"Vzz_1e21_V_per_m2": 0.011, "asymmetry": 0.0, "isotope": "33S", "quadrupole_coupling_size_MHz": 0.018, "highest_NQR_line_MHz": 0.009}, "S6": {"Vzz_1e21_V_per_m2": 0.0}, "S7": {"Vzz_1e21_V_per_m2": 0.197, "asymmetry": 0.0, "isotope": "33S", "quadrupole_coupling_size_MHz": 0.331, "highest_NQR_line_MHz": 0.166}}}, "ground_state": {"method": "r²SCAN", "program": "dft", "energy_above_hull_meV_per_atom": 0, "magnetic_order": "none"}, "notes_on_the_results": {"notes": ["At Zn1, Zn2, Zn3, Zn6, S1, S2, S3 and S6, Vzz is under 0.005 in size, and is counted as zero."]}, "run_times": {"this_property": ["r²SCAN single point with electric field gradients (28 atoms, 100 k-points): 55 s on 4 vCPUs (AMD EPYC)."]}}